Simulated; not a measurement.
{"formula": "YNi6Si4", "space_group": "P-6m2", "property": "relaxed structure and formation energy", "method": {"name": "r²SCAN", "program": "dft", "known_error": "On alloys and other crystals with few anions or none in our tests, it missed measured formation enthalpies by 0.05 eV per atom and volumes by 1.5% on average. Its competing phases and elements may have used one too. Put on one zero, their energies agreed within 0.13 meV per atom in nine of ten, but about one magnetic run in fifty ended in another state."}, "notes": ["A learned potential took the relaxation's first steps, and DFT finished it. No distortion of lower symmetry was looked for, except any that an order of spins or orbitals brings, so the crystal may be unstable against one.", "The hull is built from a list of measured and predicted phases of these elements, in the same method. Most of those were relaxed by a learned potential and then loosely by DFT, which in a few left the potential's cell as it was.", "In our tests the cohesive energies of 22 transition metals missed by 0.4 eV per atom on average, and a compound carries its elements' errors in proportion.", "The states at the Fermi level are averaged over about 0.1 eV.", "A label such as Ni1 counts that element's sites, in the structure's order.", "The formation energy is relative to hcp Y (ferromagnetic in r²SCAN, unlike the real metal; the moments lower that metal by about 40 meV per Y atom), ferromagnetic fcc Ni and diamond Si.", "Our list of phases has no other structure of this formula, so none was compared."], "values": {"formation_energy_eV_per_atom": -0.681, "energy_above_hull_meV_per_atom": 4, "cohesive_energy_eV_per_atom": 5.29, "band_gap_eV": 0.0, "states_at_fermi_level_per_eV_per_atom": 0.5, "unenhanced_sommerfeld_coefficient_mJ_per_K2_per_mol_of_atoms": 1.17, "density_g_per_cm3": 6.72, "volume_Å3_per_atom": 12.44, "magnetic_order": "none", "dimensions_of_bonding": 3, "is_polar": false, "nearest_neighbours_Å": {"Ni–Si": 2.28, "Y–Si": 2.9}, "neighbours": {"Y": "6 Si at 2.90 Å, 12 Ni (6 at 2.97 and 6 at 3.30 Å) and 2 Y at 3.68 Å", "Ni1": "5 Si (1 at 2.29 and 4 at 2.39 Å), 6 Ni (2 at 2.58 and 4 at 2.72 Å) and 2 Y at 3.30 Å", "Ni2": "4 Si (2 at 2.28 and 2 at 2.35 Å), 6 Ni (2 at 2.52 and 4 at 2.72 Å) and 2 Y at 2.97 Å", "Si1": "9 Ni (3 at 2.29 and 6 at 2.35 Å)", "Si2": "6 Ni (2 at 2.28 and 4 at 2.39 Å), 2 Si at 2.68 Å and 2 Y at 2.90 Å"}, "lowest_mixture_of_other_formulas": [{"formula": "Ni2Si", "space_group": "Pnma", "share_of_atoms": 0.545, "formation_energy_eV_per_atom": -0.529, "structure_is_from": "the Materials Project"}, {"formula": "YNi2Si2", "space_group": "I4/mmm", "share_of_atoms": 0.455, "formation_energy_eV_per_atom": -0.873, "structure_is_from": "the Materials Project"}], "energy_above_that_mixture_meV_per_atom": 4}, "structure": {"cell": {"a": 6.552, "c": 3.681}, "sites": [["Y", "1a", 0, 0, 0], ["Ni", "3j", 0.5352, 0.4648, 0], ["Ni", "3k", 0.2049, 0.7951, 0.5], ["Si", "1c", "1/3", "2/3", 0], ["Si", "3k", 0.8028, 0.1972, 0.5]], "relaxed_in": "r²SCAN", "before_relaxation": {"source": "a calculated one from the Alexandria database", "space_group": "P-6m2", "cell": {"a": 6.623, "c": 3.698}, "sites": [["Y", "1a", 0, 0, 0], ["Ni", "3j", 0.5353, 0.4647, 0], ["Ni", "3k", 0.2045, 0.7955, 0.5], ["Si", "1c", "1/3", "2/3", 0], ["Si", "3k", 0.8037, 0.1963, 0.5]]}}, "notes_on_the_results": {"notes": ["The relaxed crystal is itself among the listed phases, one from Alexandria.", "No lower state came from starting with parallel or opposed spins."]}, "run_times": {"relaxation_and_ground_state": ["The learned potential PET-OMat, first guess at the structure, which DFT may not use (11 atoms): 11 s on 4 vCPUs (AMD EPYC).", "r²SCAN single point, 13 runs: from 7 s (11 atoms, 270 k-points, light settings) to 88 s (22 atoms, 180 k-points, spin-polarised, light settings) on 4 vCPUs, summing to 7.2 min.", "r²SCAN relaxation (11 atoms, 360 k-points, 5 steps): 7 s on 16 vCPUs (AMD EPYC).", "r²SCAN single point with band energies (11 atoms, 396 k-points, bands at 148 k-points): 23 s on 4 vCPUs (AMD EPYC 9R45).", "Together these used 33 vCPU-minutes."]}}